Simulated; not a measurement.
{"formula": "YbYV2O8", "space_group": "I-4m2", "property": "Bader charges", "method": {"name": "r²SCAN, with Bader's analysis of the density", "program": "our DFT code", "known_error": "In our tests on over 100 crystals, our DFT code's and VASP's mean charges of an element differed by 0.01 e in the median, and by about 0.3 e at most, in perchlorates, where our DFT code's match a calculation with all the electrons."}, "notes": ["A Bader charge is not an oxidation state: in a salt it's usually smaller, and in an alloy it also counts how the atoms share the space.", "Our own script averages the atoms' charges, and gives any maximum of the density on a bond between two like atoms of a non-metal or metalloid to those atoms.", "The values leave out spin–orbit coupling.", "The remaining notes are on the crystal's structure and ground state.", "r²SCAN binds trivalent Yb too weakly, by about 0.6 eV for each Yb atom beyond its usual error, and divalent YbCl₂ by 0.4, in our tests against measurement. It also puts Yb's filled 4f levels too high, which narrows the gap of a compound of divalent Yb or closes it.", "Beside the open 4f shell of trivalent Ce, Eu or Yb, the gap in r²SCAN usually opens at the 4f levels, and was 4 to 8 times too narrow in our tests on five oxides.", "With spin–orbit coupling a gap in r²SCAN is usually too narrow, so it needn't be nearer the real one than the gap without.", "r²SCAN can choose the wrong magnetic order, or give one to a crystal that really has none."], "caution": "The crystal's structure or ground state is in some doubt; see the notes after the results.", "values": {"mean_charges_e": {"Yb": 2.26, "Y": 2.31, "V": 2.27, "O": -1.14}, "mean_basin_volumes_Å3": {"Yb": 11.9, "Y": 11.9, "V": 7.4, "O": 14.8}}, "structure": {"cell": {"a": 7.089, "c": 6.255}, "sites": [["Yb", "2a", 0, 0, 0], ["Y", "2c", 0, 0.5, 0.25], ["V", "2b", 0, 0, 0.5], ["V", "2d", 0, 0.5, 0.75], ["O", "8i", 0.184, 0, 0.6755], ["O", "8i", 0.314, 0, 0.0765]], "relaxed_in": "r²SCAN", "starting_structure": "a guess, made by putting other elements into another crystal's structure, and relaxing or resizing it with learned potentials"}, "ground_state": {"method": "r²SCAN", "program": "our DFT code", "energy_above_hull_meV_per_atom": 1, "magnetic_order": "antiferromagnetic", "kind_of_order_is_decided_in_this_method": false}, "notes_on_the_results": {"notes": ["The remaining notes are on the crystal's structure and ground state.", "The magnetic order is undecided, since the states that were compared may fill their orbitals differently."]}, "run_times": {"this_property": ["Our DFT code, r²SCAN single point with Bader charges (24 atoms, 120 k-points, spin-polarised): 1.9 min on 16 vCPUs (Intel Xeon)."]}}